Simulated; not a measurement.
{"formula": "Sn2Se3S", "space_group": "R-3m", "property": "spin–orbit splittings at the band edges", "method": {"name": "r²SCAN with spin–orbit coupling", "program": "dft", "known_error": "In our tests on 11 semiconductors with no atom heavier than tellurium, r²SCAN's split-off energies were typically 5% under the measured ones (in Carrier and Wei, arXiv:cond-mat/0403409), while its gaps are usually too narrow, and its spin splittings have had only one test against measurement (Sakano et al., arXiv:1205.3005)."}, "notes": ["The bands, and so the gap, were made self-consistent with spin–orbit coupling, with no atom moved.", "The crystal has an inversion, which with time reversal keeps every level twofold, so no band's spins are split.", "Coordinates of k are in the reciprocal axes of the conventional cell."], "caution": "The crystal's structure or ground state is in some doubt; see the notes after the results.", "structure": {"cell": {"a": 7.565, "c": 18.845}, "sites": [["Sn", "3a", 0, 0, 0], ["Sn", "9e", 0.5, 0, 0], ["Se", "18h", 0.166, 0.834, 0.0843], ["S", "6c", 0, 0, 0.2582]], "relaxed_in": "r²SCAN+rVV10", "starting_structure": "a calculated one from the Alexandria database"}, "values": {"r²SCAN_gap_without_the_coupling_eV": 0.65, "r²SCAN_gap_with_the_coupling_eV": 0.66, "valence_top_at": "near k = (0.31, 0.31, 0)", "conduction_bottom_at": "Γ", "valence_spin_splitting_meV": 0, "valence_spin_splitting_coefficient_α_eV_Å": 0, "conduction_spin_splitting_meV": 0, "conduction_spin_splitting_coefficient_α_eV_Å": 0}, "ground_state": {"method": "r²SCAN+rVV10", "program": "dft", "energy_above_hull_meV_per_atom": 10, "magnetic_order": "none"}, "notes_on_the_results": {"notes": ["Without the coupling, the conduction edge at Γ has three levels within 198 meV. With it, the second pair of levels there lies 182 meV higher than the first, and the third 203 meV higher. The closest fit to one threefold level has a split-off energy of 31 meV. That doesn't count as a value, since unrelated levels can fit so small an energy by chance.", "Without the coupling, the valence edge isn't a threefold level that lies clear of the other bands, so it gets no split-off energy.", "The remaining notes are on the crystal's structure and ground state.", "At its size, the gap in r²SCAN+rVV10 is typically 20 to 40% too narrow, by our tests, and can be under half the real one."]}, "run_times": {"this_property": ["r²SCAN single point, 2 runs (12 atoms): 9 s (3×3×3 k-mesh) and 20 s (5×5×5 k-mesh) on 4 vCPUs (Intel Xeon).", "r²SCAN single point with band energies (12 atoms, 4×4×4 k-mesh, bands at 61 k-points): 5 s on 16 vCPUs (AMD EPYC).", "r²SCAN single point with band energies (12 atoms, 4×4×4 k-mesh, bands at 22 k-points): 20 s on 4 vCPUs (Intel Xeon).", "r²SCAN+SOC single point with band energies (12 atoms, 4×4×4 k-mesh, with a search for the band edges over many further k-points): 15 s on 16 vCPUs (Intel Xeon).", "Together these used 8.6 vCPU-minutes."]}}